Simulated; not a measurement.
{"formula": "Tm2Mn2O7", "space_group": "Fd-3m", "property": "electric field gradients and quadrupole couplings", "method": {"name": "r²SCAN+U (U = 1.7 eV on Mn)", "program": "our DFT code", "known_error": "In our tests on 74 crystals, none a known magnet or with a U, 83 quadrupole couplings lay typically 10% from the measured ones, but small ones can be far off, and in four salts with nearly degenerate d orbitals Fe's Mössbauer splittings were mostly 1.6 to 3 times too large."}, "notes": ["The gradients are for atoms at rest. Vzz is the tensor's principal value of largest size. A coupling is the size of eQVzz/h, for the isotope's tabulated quadrupole moment Q (Stone, IAEA, INDC(NDS)-0833, 2021). A site's number counts its element's sites in the structure's order.", "The gradients are those of the magnetic state, whose order, uneven filling of the orbitals or slight distortion can give a site a gradient or an asymmetry that the structure's symmetry forbids. Where it makes a site's atoms differ, the largest is given. An NQR line leaves out the hyperfine field of that order, which would split it.", "Any hyperfine field from the 4f moments of Tm is left out.", "The remaining notes are on the crystal's structure and ground state.", "Tm is calculated as trivalent, with its 4f electrons held in the core, so their moment and levels are left out. Its PAW file is pslibrary's, regenerated with an added f projector that was set by agreement with VASP.", "Tm's empty 4f level may really lie below the conduction band, and narrow the gap.", "In our tests on oxides, the gap in r²SCAN with a U missed measured ones by 0.5 eV on average, and was about as often too wide as too narrow.", "r²SCAN+U can choose the wrong magnetic order, or give one to a crystal that really has none."], "caution": "Some of these results are doubtful; see the notes after them.", "values": {"sites": {"Tm": {"Vzz_1e21_V_per_m2": null}, "Mn": {"Vzz_1e21_V_per_m2": 2.88, "asymmetry": 0.0, "Vzz_axis": "along ⟨111⟩", "isotope": "55Mn", "quadrupole_coupling_size_MHz": 23.0, "highest_NQR_line_MHz": 6.89}, "O1": {"Vzz_1e21_V_per_m2": 0.0}, "O2": {"Vzz_1e21_V_per_m2": 7.03, "asymmetry": 0.93, "isotope": "17O", "quadrupole_coupling_size_MHz": 4.35, "highest_NQR_line_MHz": 1.16}}}, "structure": {"origin_choice": 2, "cell": {"a": 9.812}, "sites": [["Tm", "16c", 0, 0, 0], ["Mn", "16d", 0.5, 0.5, 0.5], ["O", "8a", 0.125, 0.125, 0.125], ["O", "48f", 0.4194, 0.125, 0.125]], "relaxed_in": "r²SCAN+U (U = 1.7 eV on Mn)", "starting_structure": "a calculated one from the Materials Project"}, "ground_state": {"method": "r²SCAN+U", "program": "our DFT code", "energy_above_hull_meV_per_atom": 0, "magnetic_order_without_4f_moments": "ferromagnetic"}, "notes_on_the_results": {"notes": ["In 10²¹ V/m², Vzz comes out as −30.5 (asymmetry 0.00) at Tm. That isn't given as a value, since the 4f electrons are frozen as a round shell, which leaves out their own gradient.", "Among the atoms of Mn, Vzz lies along 4 different directions.", "By Löwdin's projections, Mn's d orbitals hold 4.93 electrons, and dxy + dx²−y² − (dxz + dyz)/2 − dz² is −0.01, with z along the axis of Vzz. These counts move charge from anions to cations, so they compare only between sites with like neighbours, and to about 0.03 electron. A positive imbalance makes Vzz more positive, but uneven p orbitals, which aren't counted, often outweigh it.", "Where the asymmetry is near 1, Vzz's sign and axis say little."]}, "run_times": {"this_property": ["Our DFT code, r²SCAN+U single point with electric field gradients (22 atoms, 6×6×6 k-mesh, spin-polarised): 41 s on 4 vCPUs (AMD EPYC).", "Our DFT code, r²SCAN+U single point (22 atoms, 6×6×6 k-mesh, spin-polarised): 48 s on 4 vCPUs (AMD EPYC).", "Together these used 5.9 vCPU-minutes."]}}